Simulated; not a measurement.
{"formula": "Ca4As3", "space_group": "Pbam", "property": "point defect", "of": {"defect": "O on As's site", "site": ["As", "4g", 0.1394, 0.8571, 0]}, "method": {"name": "r²SCAN+rVV10 supercell at one k-point, searched from several starting structures in PBEsol, corrected for its size, and set against HSE06's band edges", "program": "VASP 6.6.1, with our DFT code for the band edges and the permittivity, and pydefect 0.10.1 for the correction"}, "notes": ["O₂ is taken as no richer than at 1000 K and 1 bar, and all else is at 0 K.", "Only the nearest neighbours are listed, so longer bonds may be left out."], "caution": "Some of these results are doubtful; see the notes after them.", "structure": {"cell": {"a": 11.48, "b": 12.018, "c": 10.346}, "sites": [["Ca", "4e", 0, 0, 0.1852], ["Ca", "4g", 0.1014, 0.2929, 0], ["Ca", "4g", 0.2261, 0.5766, 0], ["Ca", "4h", 0.1247, 0.1365, 0.5], ["Ca", "8i", 0.0938, 0.7357, 0.2725], ["Ca", "8i", 0.1762, 0.4338, 0.3235], ["As", "4f", 0, 0.5, 0.1218], ["As", "4g", 0.1394, 0.8571, 0], ["As", "4h", 0.0388, 0.5975, 0.5], ["As", "4h", 0.1354, 0.8864, 0.5], ["As", "8i", 0.1631, 0.1763, 0.2335]], "relaxed_in": "r²SCAN+rVV10", "starting_structure": "a measured one from the Crystallography Open Database"}, "values": {"host_band_gap_eV": 1.13, "stable_charges": [1, 0], "further_charges_may_be_stable": true, "transition_levels": [{"charges": "+1/0", "above_valence_band_eV": 0.9, "below_conduction_band_eV": 0.22, "kind": "electron localised at the defect"}], "formation_energy_with_fermi_level_at_valence_band_top_eV": {"+1": 1.4, "0": 2.31, "-1": 3.65}, "formation_energy_with_fermi_level_in_mid_gap_eV": 1.97, "growth_for_these_energies": {"favours_the_defect": "most", "chemical_potentials_from_elements_at_0_K_eV": {"O": -4.94, "As": -0.77}, "in_equilibrium_with": ["solid Ca₄As₂O from the Materials Project"]}, "unpaired_electrons": {"+1": 0, "0": 1}, "capture_of_a_carrier": {"charge_before": 0, "captures": "hole", "zero_phonon_line_eV": 0.9, "relaxation_energy_eV": 0.53, "mean_phonon_energy_meV": 22, "huang_rhys_factor": 24.0, "classical_barrier_to_nonradiative_capture_eV": 0.06, "emission_peak_if_radiative_eV": null, "emission_width_at_300_K_eV": null}}, "ground_state": {"method": "r²SCAN+rVV10", "program": "our DFT code", "energy_above_hull_meV_per_atom": 0, "magnetic_order": "none"}, "notes_on_the_results": {"notes": ["Charges from +1 to −1 were calculated, in a supercell of 56 atoms whose images lie 10.3 Å apart. There, at one mean-value k-point, away from Γ, VASP relaxed 15 defect structures with PBEsol, and then, with r²SCAN+rVV10, the best at each charge that the defect held. A relaxation stops, often at its first step in the second functional, once it is predicted to gain under 4 meV more in the first or 8 meV in the second, and that gain is counted. One that runs out of steps may have up to 50 meV left. The size correction (after Kumagai and Oba) uses a static permittivity of 18 to 24 by axis. Of three sites it is on the one that is lowest at a charge of +1, by 0.05 and 0.94 eV in PBEsol. Its other charges were started only there, and on another site its levels may differ. Of the five sites that As has, only three were calculated.", "Aligned by the mean electrostatic potential, HSE06's valence-band top lies 0.19 eV below r²SCAN+rVV10's, and its conduction-band bottom 0.18 eV above r²SCAN+rVV10's, whose gap is 0.75 eV with the supercell's settings. Unless it is said below, a deep level stays put while those edges move, so its depth changes by that edge's shift.", "At the level (+1/0) the electron is localised on a bonded pair of As that were 2.53 Å apart. Its energy is taken from the orbital that it fills, in the distorted cell with that orbital empty, since r²SCAN would spread it out, and moves with the conduction-band bottom from r²SCAN to HSE06. It isn't known whether the defect can turn negative, since no starting structure put a second electron into the first one's distortion.", "At a charge of +1, it has 5 Ca at 2.25 to 3.31 Å, where As had 8 Ca at 3.03 to 3.52 Å (of which 4 Ca are now 4.58 to 5.02 Å away), and lies 1.7 Å off the site. At a charge of 0 the defect has the localised electron. It is shared by two As that were already bonded, and hold 32% of its orbital each. Their bond lengthens from 2.53 to 2.92 Å. The first As's 8 bonds to Ca, of 2.98 to 3.48 Å, change by between −0.20 and +0.04 Å.", "At a charge of 0 the defect can capture a hole from the valence-band top, which frees 0.90 eV. The atoms then move, by 3.0 amu^½ Å in mass-weighted distance, and give 0.53 eV to phonons, so the emission peaks at 0.37 eV. Of that relaxation, 0.07 eV is the correction for the cell's size, mostly for the ions' polarisation beyond it. The motion and its forces are only those within the cell. By the forces that set off that motion, the phonons' mean energy is 22 meV, and so the Huang–Rhys factor is 24. That makes the band 0.26 eV wide at half its height in the cold, and 0.40 eV at 300 K. The two states' parabolas cross 0.06 eV up, which is the classical barrier to capture without light. Any error in HSE06's gap passes into these energies. Stiff modes rule the phonons' mean energy, so the Huang–Rhys factor is a lower bound. By these energies so much of what the capture frees goes to phonons that it would hardly give light, so its peak and width are only for information. In our tests in GaN, this method's emission peaks were 0.15 to 0.9 eV too low.", "The remaining notes are on the crystal's structure and ground state.", "An estimate puts this formula's other structure higher. It rests on a stored DFT result in ABINIT's r²SCAN, shifted by a fit to the scale of our DFT code's r²SCAN+rVV10. Only the shift depends on a structure that a learned potential relaxed.", "At its size, the gap in r²SCAN+rVV10 is typically 20 to 40% too narrow, by our tests, and can be under half the real one."], "on_the_method": {"known_error": "Twenty donors' levels were 0.15 eV from measured ones on average, but the seven deeper than 0.1 eV were 0.4 off and the worst 1.4; formation energies were 0.5 eV off for Schottky and Frenkel pairs, nearly all in halides, and a like calculation of neutral oxygen vacancies was 0.8 eV off."}}, "run_times": {"this_property": ["Our DFT code, r²SCAN single point (56 atoms, 8 k-points): 45 s on 4 vCPUs (AMD EPYC).", "Our DFT code, r²SCAN single point (56 atoms, 36 k-points): 40 s on 16 vCPUs (AMD EPYC).", "Our DFT code, r²SCAN single point with band energies, 2 runs (56 atoms, 3×3×3 k-mesh): 30 s (bands at 8 k-points) and 70 s (bands at 42 k-points) on 16 vCPUs (AMD EPYC).", "Our DFT code, r²SCAN single point with band energies (56 atoms, 3×3×3 k-mesh, bands at 4 k-points): 80 s on 4 vCPUs (Intel Xeon 6975P-C).", "Our DFT code, HSE06 single point with band energies (56 atoms, 4 k-points, bands at 1 k-point): 35 min on 32 vCPUs (Intel Xeon).", "Our DFT code, r²SCAN DFPT Γ-point phonons, permittivity and Born charges with their ground state (56 atoms, 3×3×3 k-mesh, further k-points of its own for the field's response): 28 s on one H100 GPU.", "pydefect, finite-size charge corrections, 25 runs: 2 to 5 s each on 4 vCPUs, summing to 66 s.", "Its runs, timed or not, include those on the perfect crystal, and any on an element, but not those behind its hull of competing phases."]}}